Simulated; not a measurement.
{"formula": "MgCdS2", "space_group": "P-4m2", "property": "Pockels effect", "method": {"name": "r²SCAN perturbation theory for χ⁽²⁾, the Raman tensors, the Born charges and the vibrations at Γ, in a clamped cell at 0 K and at low optical frequency", "program": "The DFT code, with our own scripts for combining those by Veithen, Gonze and Ghosez's formula", "known_error": "In our tests on ten bulk crystals with gaps over 1.5 eV in r²SCAN, a main entry was typically 16% from the measured one and 0.6 to 1.3 times it, but three or four times off against films of AlN and GaN, and other entries were rougher."}, "notes": ["r is in Voigt's notation, with x, y and z along a, b and c. Symmetry gives the entries that aren't listed, and all change sign in the inverted crystal.", "Each largest value is over all polarisations of the light and directions of the field. The field's sense, which isn't given, is the one that makes r positive, and its parts' signs follow that.", "A field E changes the refractive index n by −n³rE/2.", "The remaining notes are on the crystal's structure and ground state.", "The gap in r²SCAN is typically 20 to 30% too narrow, by our tests."], "values": {"largest_r_pm_per_V": 2.11, "largest_n3r_pm_per_V": 20.4, "largest_n3r_over_the_permittivity_along_the_field_pm_per_V": 2.7, "of_the_largest_r": {"light_polarised": "at θ = 53° from z and φ = 0° from x", "field": "at θ = 57° from z and φ = 0° from x", "electrons_part_pm_per_V": 1.59, "ions_part_pm_per_V": 0.53, "clamped_permittivity_along_the_field": 7.54, "vibrations_that_give_most": [{"frequency_cm-1": 71, "part_pm_per_V": 0.34, "kinetic_energy": "41% on S, 32% on Mg and 27% on Cd"}, {"frequency_cm-1": 241, "part_pm_per_V": 0.25, "kinetic_energy": "82% on S and 17% on Cd"}, {"frequency_cm-1": 329, "part_pm_per_V": -0.14, "kinetic_energy": "52% on Mg and 48% on S"}]}, "r_pm_per_V": {"r51": -1.86, "r13": -1.77}, "electrons_parts_pm_per_V": {"r51": -1.38, "r13": -1.36}, "ions_parts_pm_per_V": {"r51": -0.48, "r13": -0.4}, "refractive_indices_for_light_polarised": {"across c": 2.133, "along c": 2.119}}, "structure": {"cell": {"a": 4.084, "c": 11.513}, "sites": [["Mg", "2g", 0, 0.5, 0.1194], ["Cd", "2g", 0, 0.5, 0.6309], ["S", "1a", 0, 0, 0], ["S", "1d", 0, 0, 0.5], ["S", "2f", 0.5, 0.5, 0.2376]], "relaxed_in": "r²SCAN", "starting_structure": "a calculated one from the Alexandria database"}, "ground_state": {"method": "r²SCAN", "program": "dft", "energy_above_hull_meV_per_atom": 19, "magnetic_order": "none"}, "notes_on_the_results": {"notes": ["The electrons' response keeps r²SCAN's own gap, which is about 2.5 eV on its k-mesh, though a mesh can miss the band edges. The cell is clamped, as above its acoustic resonances, so the part that a piezoelectric strain adds is left out.", "The product n³r is largest for about the same light and field as r.", "The ratio of n³r to the clamped permittivity along the field is largest for about the same light and field as r."]}, "run_times": {"this_property": ["r²SCAN DFPT Raman tensors and χ⁽²⁾ with their ground state (8 atoms, 72 k-points, 400-point k-mesh for the density and further k-points of its own for the field's response): 1.7 min on 16 vCPUs (Intel Xeon).", "r²SCAN DFPT Γ-point phonons, permittivity and Born charges with their ground state (8 atoms, 100 k-points, further k-points of its own for the field's response): 31 s on 16 vCPUs (AMD EPYC).", "Together these used 35 vCPU-minutes."]}}